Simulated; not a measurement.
{"formula": "CsAg2Br2Cl", "space_group": "Cmcm", "property": "orbital make-up of the electronic states", "method": {"name": "r²SCAN+rVV10, with Löwdin's projections of the states", "program": "our DFT code", "known_error": "In our tests on 61 crystals, our DFT code and VASP agreed within 0.05 eV on a centre and 1 point on a share nine times in ten, but another choice of orbitals often changes a share by 10 to 60% of itself, and typically moves a centre by 0.1 eV, or by 0.3 for an early metal's d and 0.7 for a metal's p."}, "notes": ["Our DFT code projects the states on free atoms' orbitals, made orthogonal by Löwdin's method, and our own script averages over energy, so counts and shares are approximate.", "A shell's centre is the mean energy of the middle 80% of its filled states, over all its element's atoms, and its marks are the means around their 10% and 90% points. Its count includes its share of the bonds, so a formally empty shell has one too.", "Energies are from the valence-band top, and states are counted down to −12 eV, or −17 for Cs 5p, Br 4p and Cl 3p. A shell may have gaps between its marks, so its centre is a mean and needn't be a level. Weight in a distant band can pull a mark far out, and the centre too.", "The shares of the highest filled and the lowest empty state are means over any states that are degenerate with them. Those within 0.3 eV can differ, since a flatter band nearby can outweigh that state.", "The empty d shell of Cs isn't projected on, so the other atoms' shares take in part of that weight.", "These states are calculated without spin–orbit coupling, which would split Br 4p and Cs 5p.", "The remaining notes are on the crystal's structure and ground state.", "r²SCAN+rVV10 puts Cu's and Ag's filled d levels too high, so such a compound's gap is typically 1 to 2 eV too narrow, and can close."], "caution": "Some of these results are doubtful; see the notes after them.", "values": {"filled_shells": {"Cs 5p": {"electrons_per_atom": 6.0, "centre_eV": -7.07, "lower_mark_eV": -7.1, "upper_mark_eV": -6.9}, "Ag 4d": {"electrons_per_atom": 9.9, "centre_eV": -2.17, "lower_mark_eV": -3.6, "upper_mark_eV": -0.5}, "Br 4p": {"electrons_per_atom": 5.6, "centre_eV": -1.69, "lower_mark_eV": -3.5, "upper_mark_eV": -0.3}, "Cl 3p": {"electrons_per_atom": 5.6, "centre_eV": -2.57, "lower_mark_eV": -3.9, "upper_mark_eV": -0.3}}, "shares_within_0.3_eV_of_the_valence_band_top_percent": {"Br 4p": 44, "Ag 4d": 36, "Cl 3p": 17, "the rest": 2}, "shares_within_0.3_eV_of_the_conduction_band_bottom_percent": {"Br 4p": 13, "Cl 3p": 4, "Ag 4d": 2, "the rest": 81}, "shares_of_the_highest_filled_state_percent": {"Br 4p": 43, "Ag 4d": 37, "Cl 3p": 20, "the rest": 1}, "shares_of_the_lowest_empty_state_percent": {"Br 4p": 11, "Cl 3p": 3, "Ag 4d": 2, "the rest": 85}}, "structure": {"cell": {"a": 10.578, "b": 12.245, "c": 5.796}, "sites": [["Cs", "4c", 0, 0.2022, 0.25], ["Ag", "8e", 0.3232, 0, 0], ["Br", "8g", 0.1988, 0.8555, 0.25], ["Cl", "4c", 0, 0.607, 0.25]], "relaxed_in": "r²SCAN+rVV10", "starting_structure": "a calculated one from the Alexandria database"}, "ground_state": {"method": "r²SCAN+rVV10", "program": "our DFT code", "energy_above_hull_meV_per_atom": 36, "magnetic_order": "none"}, "notes_on_the_results": {"notes": ["The highest energy at which Cs 5p holds most of the states is −6.95 eV, and the next band begins 2.60 eV above that.", "The rest of the states lies in shells that aren't named, such as most elements' outer s, or in no orbital, as between the atoms. At the conduction-band bottom it is so large that the named shells are a poor description. Most metals' empty p shells aren't projected on, so their neighbours' counts and shares take in part of that weight."]}, "run_times": {"this_property": ["Our DFT code, r²SCAN+rVV10 single point with density of states (12 atoms, 45 k-points, 490-point k-mesh for the density of states): 41 s on 16 vCPUs (Intel Xeon)."]}}